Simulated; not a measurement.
{"formula": "ErPdSb", "space_group": "F-43m", "property": "dielectric response", "method": {"name": "r²SCAN perturbation theory, at 0 K", "program": "our DFT code", "known_error": "In our tests against measurements, in r²SCAN, electronic permittivities over 5, in transition metals' compounds, were typically 16% too high (12 crystals), and static ones under 20 in those compounds were 13% off (10, mostly measured at room temperature), but no tested crystal had 4f in the core without being an oxide."}, "notes": ["The indices and the reflectance, at normal incidence, hold well below the gap and above the vibrations, and the polarisability is by Clausius and Mossotti's relation.", "The listed frequencies are harmonic, at Γ and transverse, with each degenerate set given once. Stability away from Γ wasn't calculated.", "The static permittivity is for a cell that keeps its shape, so it leaves out any part from a piezoelectric strain.", "The values leave out spin–orbit coupling.", "The remaining notes are on the crystal's structure and ground state.", "Er is calculated as trivalent, with its 4f electrons held in the core, so their moment and levels are left out. Its PAW file is pslibrary's, regenerated with an added f projector that was set by agreement with VASP.", "The ground state's values with spin–orbit coupling are our DFT code's without it, plus the changes that VASP finds in r²SCAN, since our DFT code can't add it with our PAW files that hold 4f electrons in the core."], "caution": "Some of these results are doubtful; see the notes after them.", "structure": {"cell": {"a": 6.518}, "sites": [["Er", "4a", 0, 0, 0], ["Pd", "4c", 0.25, 0.25, 0.25], ["Sb", "4b", 0.5, 0.5, 0.5]], "relaxed_in": "r²SCAN", "starting_structure": "a calculated one from the Materials Project"}, "values": {"static_permittivity": 18.2, "electronic_permittivity": 15.8, "ionic_permittivity": 2.4, "refractive_index": 3.98, "principal_refractive_indices": [3.981, 3.981, 3.981], "birefringence": 0.0, "reflectance_below_the_gap": 0.358, "electronic_polarisability_Å3_per_formula_unit": 13.7, "static_permittivity_tensor": [[18.2, 0, 0], [0, 18.2, 0], [0, 0, 18.2]], "electronic_permittivity_tensor": [[15.8, 0, 0], [0, 15.8, 0], [0, 0, 15.8]], "born_charges_e": [{"site": "Er", "mean": 2.44}, {"site": "Pd", "mean": -1.83}, {"site": "Sb", "mean": -0.61}], "infrared_active_frequencies_cm-1": [142, 150], "permittivity_that_each_adds": [1.69, 0.71], "other_optical_frequencies_cm-1": [], "highest_polar_longitudinal_frequency_cm-1": 156}, "ground_state": {"method": "r²SCAN", "program": "our DFT code", "energy_above_hull_meV_per_atom": 0, "magnetic_order_without_4f_moments": "none"}, "notes_on_the_results": {"notes": ["The k-mesh may be coarse for the vibrations. It wasn't refined further, since a small error in their forces would change the static permittivity by under 4%.", "The least direct gap is only 1.09 eV in r²SCAN, whose gaps are usually too narrow, so the electronic permittivity and the figures that grow with it may be too large. In our tests r²SCAN's ε∞ was 7% above measurement in GaAs, but 29% in Cu₂O, whose band edge has d states.", "Of the 2.40 that the ions add to the mean permittivity, 1.69 comes from the vibration at 142 cm⁻¹ (kinetic energy 54% Er and 39% Sb) and 0.71 from that at 150 cm⁻¹ (67% Pd and 30% Sb). The polar vibrations' mean frequency, weighted by what each adds and taken over inverse squares, is 144 cm⁻¹.", "The lowest optical vibration's kinetic energy is 54% Er and 39% Sb, and the highest one's 67% Pd and 30% Sb.", "With so narrow a gap the electronic permittivity can be far off.", "The remaining notes are on the crystal's structure and ground state.", "Without spin–orbit coupling, a narrow gap in r²SCAN of a compound of Sb, Te, Hg or Tl can be too wide as well as too narrow."]}, "run_times": {"this_property": ["Our DFT code, r²SCAN DFPT Γ-point phonons, permittivity and Born charges with their ground state (3 atoms, 7×7×7 k-mesh, 10×10×10 non-uniform k-mesh for the field's response in a reduced basis): 2.1 min on 4 vCPUs (AMD EPYC)."]}}